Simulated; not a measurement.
{"subject": "A step of wet etching: the Si–H bond of Si(OSiH₃)₂(SiH₃)–H, attacked in water by H₂O₂ with HF, as an oxidant, with 3 further water molecules", "context": "The cluster is a free molecule that stands for one site of silicon's native oxide, with no lattice to hold it. The etchant is met in mixtures of HF and H₂O₂. Clusters and etchants are crossed systematically, so this needn't be a workable etch, and one step's rate isn't a film's etch rate.", "cluster_smiles": "[SiH3]O[Si:1]([SiH3])(O[SiH3])[H:2]", "etchant_smiles": "[OH:3][OH:4].F", "numbered_atoms": "1 is the centre, 2 leaves it, and 3 or an atom like it attacks, and parts from 4. Protons on N, O, S and halogens are free to move, so the names are of the starting forms.", "total_charge": 0, "method": {"search": "A learned potential (OrbMol-v2), with a correction for the solvent that we fitted to DFT, searched at random for the complexes, intermediates and saddles, with protons passing directly or by way of the other molecules. It kept only paths on which the named etchant breaks the named bond, though a water may bind the centre too, and which leave the cluster's other bonds whole. So an attack by another of the molecules, on another bond or on a capping group may be faster. Most of that search ran on a quicker network that we taught to copy the potential, which then refined the lowest. All structures are closed shells, so no path by way of radicals, or of the solid's own electrons and holes, was searched.", "structures_and_vibrations": "B3LYP-D4 in PySCF, in a C-PCM continuum of water with SMD's radii (but at least 2 Å for metals), then converged the lowest candidates, followed each saddle downhill to both its ends by relaxations in short steps, and gave the vibrations, by differences of its forces. Its basis is def2-SVP on H to F, and def2-TZVP on heavier atoms without the main groups' f functions, with diffuse functions on N, chalcogens and halogens. Every structure, vibration and energy here is from DFT or beyond. ", "energies": "Final energies are single points by PySCF, in the def2-TZVPD basis with density fitting, in SMD's continuum of water at 25 °C, with SMD18's radii for Br and I and at least 2 Å for each metal. Elements past Kr have def2's scalar-relativistic core potentials, and there is no other relativity, no spin–orbit coupling and no counterpoise correction. The second continuum is C-PCM, with 1.2 times the van der Waals radii (1.32 Å for H, and at least 2.4 Å for metals) and no surface tensions. The values in a vacuum are on the same structures. There most ions with two or more negative charges don't bind their last electrons, which only the basis holds in. CCSD(T) is a composite estimate of its basis limit in a vacuum, with ωB97M-V's solvation energy added: Hartree–Fock in quadruple zeta, MP2's correlation extrapolated from triple and quadruple zeta (both by PySCF), and Psi4's DLPNO-CCSD(T) less its local MP2 in triple zeta, with its normal cut-offs, but for a tight one on pairs and looser ones on triples. The bases are jun-cc-pV(n+d)Z for H, B to F and Al to Cl, cc-pwCVnZ for the d block, and aug-cc-pwCVnZ less its highest diffuse shell for the heavier p block, with core potentials from Cu on. The d block's outer cores and the heavier p block's d shells are correlated, and other cores are frozen. On 14 small reactions of ours, the local approximation was 0.014 eV (0.6% of their mean size) from canonical CCSD(T) on average, and at most 0.04 eV (3%), and bound every complex a little too weakly.", "charges_and_bond_orders": "Charges, Wiberg's bond orders (both in intrinsic atomic orbitals) and frontier levels are ωB97M-V's in SMD. Atoms are numbered by their lines in that point's own structure, and angles are in degrees.", "free_energies": "A free energy adds to each method's energy the zero-point and thermal terms of a rigid rotor and harmonic oscillator, with Grimme's free-rotor entropy for soft modes, at 1 mol/L. Each state is the lowest arrangement that was found for it, with no symmetry number or entropy of conformers, so values are for one bond. Changes of conformer and of hydrogen bonds, the moves of protons away from an intermediate's centre or within the reactants' and products' complexes, and a metal's uptake of water are all taken to be fast.", "barriers_and_rates": "The barrier is the largest rise in free energy along the path, from the separate reactants, their complex, or any intermediate that is reached before that rise's top. B3LYP-D4, with estimated thermal terms, judges which minima off the path are so reached. But where such a minimum seemed deep enough to raise the barrier, and its way in lay within about 30 kJ/mol of that top, ωB97M-V at 25 °C settles it for all methods. Every method's barrier is along the path that is lowest by ωB97M-V, which needn't be its own lowest. Rates are Eyring's, with no tunnelling or recrossing. The continuum is that of pure water at 25 °C at every temperature, which is a rough stand-in for a hot or concentrated bath, and its own entropy is counted in the energy. Bringing molecules together costs a gas's entropy here, so a barrier from the separate reactants probably grows too fast with temperature, by roughly 15 kJ/mol in 100 K, and these rates give no reliable activation energy."}, "known_errors": "These calculations missed their check against measurements, in every method. On 31 measured rates of molecules in water, ωB97M-V's barriers are 13 kJ/mol (17%) off on average, which is over a hundredfold in rate. It orders 49 of 53 clearly different pairs of molecules' rates rightly, but its differences are about as far off as the measured ones are large. Against 19 etch rates of Si, Ge and their compounds, each taken as one site's barrier, it's 27 kJ/mol (30%) off, and orders only 16 of 21 clear pairs rightly, so it doesn't predict selectivities. Its 22 activation energies are 30 kJ/mol (51%) too low on average. No molecule tested an oxidation, fluoride's attack on Si, or any bond of Si or Ge but Si–O, and nothing tested HfO₂, ZrO₂, a low-k film or any III–V compound but AlN. For Si–Si and Si–H bonds, ωB97M-V's barriers are 4 kJ/mol (5%) off on average against five etch rates of silicon, in baths with no oxidant. In our oxidations by peroxides, ωB97M-V is on average 14 kJ/mol (about 12% of the barrier) above CCSD(T) at 100 highest saddles whose O–O is over 1.7 Å, by up to 49, but on average level with it at 292 shorter ones. So a barrier with a long O–O is probably too high, and its choice between two mechanisms with unlike O–O lengths is unreliable. The products' complex is the lowest oxidised form that was found, which may lie further steps beyond the last saddle. In our own tests, three new searches in place of the one, with an earlier and less thorough way of following them up, moved 102 barriers by 4 kJ/mol (6%) on average, 13 of them by over 10, and by at most 26. Converging and vibrating the structures again in a triple-zeta basis on every atom moved 21 smaller cases' barriers by 1.2 kJ/mol (1.4%) on average, and by at most 4. The forces leave out the grid's response. Adding it, on a finer grid, moved 34 structures' free energies by 0.3 kJ/mol on average (0.4% of a typical barrier), and by at most 3.", "separate_reactants": {"about": "The zero of every level is the cluster alone at 1 mol/L, and the etchant together with its waters at 1 mol/L, each in the continuum. That leaves out the coming together of HF and H₂O₂ from a dilute bath, whose free energy is +10 kJ/mol by ωB97M-V at 1 mol/L, from three waters round each.", "cluster": {"centre": "Si3", "centre's_charge": 1.24, "centre's_neighbours": [{"atoms": "Si3–H10", "group": "H, which leaves", "length_ang": 1.479, "bond_order": 0.88, "charge": -0.18}, {"atoms": "Si3–O2", "group": "O(Si)", "length_ang": 1.641, "bond_order": 0.73, "charge": -1.01, "hydrogen_bonds_accepted": 0, "angle_from_the_leaving_atom": 107}, {"atoms": "Si3–Si4", "group": "SiH₃", "length_ang": 2.351, "bond_order": 0.93, "charge": 0.31, "angle_from_the_leaving_atom": 114}, {"atoms": "Si3–O5", "group": "O(Si)", "length_ang": 1.641, "bond_order": 0.73, "charge": -1.01, "hydrogen_bonds_accepted": 0, "angle_from_the_leaving_atom": 107}], "highest_filled_eV": -9.711, "lowest_empty_eV": 0.897}, "etchant_with_its_waters": {"molecules": "H₂O₂ + HF + 3 H₂O", "highest_filled_eV": -10.851}}, "mechanism": "oxidation in several steps", "lowest_path_found": [{"point": "the reactants' complex", "molecules": "Si₄H₁₀O₂ + H₂O₂ + HF + 3 H₂O", "free_energy_at_25_C_kJ_per_mol": {"ωB97M-V": 33.9, "PBE0-D3(BJ)": 30.5, "r²SCAN-D4": 32.2, "LC-ωPBE-D3(BJ)": 32.2, "ωB97M-V in C-PCM": 36.9}, "energy_without_thermal_terms_by_ωB97M-V_kJ_per_mol": -24.2, "centre": "Si3", "centre's_charge": 1.19, "centre's_neighbours": [{"atoms": "Si3–H7", "group": "H, which leaves", "length_ang": 1.483, "bond_order": 0.88, "charge": -0.17}, {"atoms": "Si3–O2", "group": "O(Si)", "length_ang": 1.652, "bond_order": 0.71, "charge": -1.0, "hydrogen_bonds_accepted": 1, "angle_from_the_leaving_atom": 108}, {"atoms": "Si3–Si4", "group": "SiH₃", "length_ang": 2.343, "bond_order": 0.95, "charge": 0.36, "angle_from_the_leaving_atom": 115}, {"atoms": "Si3–O5", "group": "O(Si)", "length_ang": 1.659, "bond_order": 0.71, "charge": -0.99, "hydrogen_bonds_accepted": 1, "angle_from_the_leaving_atom": 108}], "imaginary_modes_counted_as_real_per_cm": ["15i"]}, {"point": "saddle 1", "what": "Between the two ends of its descents, Si3–O8 forms and H28 moves from O8 to O12.", "unstable_mode_per_cm": "506i", "that_mode_mostly_changes": ["O8–H28", "O12–H28"], "free_energy_at_25_C_kJ_per_mol": {"ωB97M-V": 63.5, "PBE0-D3(BJ)": 64.9, "r²SCAN-D4": 56.6, "LC-ωPBE-D3(BJ)": 62.5, "ωB97M-V in C-PCM": 64.2}, "energy_without_thermal_terms_by_ωB97M-V_kJ_per_mol": 13.8, "note": "By ωB97M-V, with the thermal terms, it lies under a neighbouring minimum, and so is no barrier from that side.", "centre": "Si3", "centre's_charge": 1.19, "centre's_neighbours": [{"atoms": "Si3–H7", "group": "H, which leaves", "length_ang": 1.483, "bond_order": 0.84, "charge": -0.2}, {"atoms": "Si3–O2", "group": "O(Si)", "length_ang": 1.79, "bond_order": 0.49, "charge": -0.98, "hydrogen_bonds_accepted": 1, "angle_from_the_leaving_atom": 92}, {"atoms": "Si3–Si4", "group": "SiH₃", "length_ang": 2.357, "bond_order": 0.92, "charge": 0.32, "angle_from_the_leaving_atom": 126}, {"atoms": "Si3–O5", "group": "O(Si)", "length_ang": 1.66, "bond_order": 0.7, "charge": -1.0, "hydrogen_bonds_accepted": 0, "angle_from_the_leaving_atom": 118}, {"atoms": "Si3–O8", "group": "O(O)", "length_ang": 1.985, "bond_order": 0.36, "charge": -0.45, "hydrogen_bonds_accepted": 1, "angle_from_the_leaving_atom": 78}], "other_changing_bonds": [{"atoms": "O8–H28", "length_ang": 1.232, "bond_order": 0.4}, {"atoms": "O12–H28", "length_ang": 1.187, "bond_order": 0.44}]}, {"point": "intermediate 1", "what": "an adduct", "molecules": "Si₄H₁₁O₄⁻ + HF + H₃O⁺ + 2 H₂O", "free_energy_at_25_C_kJ_per_mol": {"ωB97M-V": 68.6, "PBE0-D3(BJ)": 69.8, "r²SCAN-D4": 61.2, "LC-ωPBE-D3(BJ)": 68.6, "ωB97M-V in C-PCM": 73.4}, "energy_without_thermal_terms_by_ωB97M-V_kJ_per_mol": 11.0, "centre": "Si3", "centre's_charge": 1.19, "centre's_neighbours": [{"atoms": "Si3–H7", "group": "H, which leaves", "length_ang": 1.488, "bond_order": 0.83, "charge": -0.21}, {"atoms": "Si3–O2", "group": "O(Si)", "length_ang": 1.826, "bond_order": 0.46, "charge": -0.97, "hydrogen_bonds_accepted": 1, "angle_from_the_leaving_atom": 90}, {"atoms": "Si3–Si4", "group": "SiH₃", "length_ang": 2.361, "bond_order": 0.91, "charge": 0.3, "angle_from_the_leaving_atom": 127}, {"atoms": "Si3–O5", "group": "O(Si)", "length_ang": 1.669, "bond_order": 0.69, "charge": -1.0, "hydrogen_bonds_accepted": 0, "angle_from_the_leaving_atom": 119}, {"atoms": "Si3–O8", "group": "O(O)", "length_ang": 1.881, "bond_order": 0.44, "charge": -0.5, "hydrogen_bonds_accepted": 1, "angle_from_the_leaving_atom": 80}]}, {"point": "saddle 2", "what": "Between the two ends of its descents, H7–O9 forms, Si3–H7 breaks, O8–O9 breaks and H23 moves from O13 to O8.", "unstable_mode_per_cm": "612i", "that_mode_mostly_changes": ["H7–O9", "O8–O9"], "free_energy_at_25_C_kJ_per_mol": {"ωB97M-V": 130.0, "PBE0-D3(BJ)": 111.7, "r²SCAN-D4": 77.2, "LC-ωPBE-D3(BJ)": 144.9, "ωB97M-V in C-PCM": 136.0}, "energy_without_thermal_terms_by_ωB97M-V_kJ_per_mol": 74.4, "centre": "Si3", "centre's_charge": 1.29, "centre's_neighbours": [{"atoms": "Si3–H7", "group": "H, which leaves", "length_ang": 1.592, "bond_order": 0.55, "charge": -0.18}, {"atoms": "Si3–O2", "group": "O(Si)", "length_ang": 1.696, "bond_order": 0.62, "charge": -1.0, "hydrogen_bonds_accepted": 1, "angle_from_the_leaving_atom": 94}, {"atoms": "Si3–Si4", "group": "SiH₃", "length_ang": 2.357, "bond_order": 0.88, "charge": 0.28, "angle_from_the_leaving_atom": 92}, {"atoms": "Si3–O5", "group": "O(Si)", "length_ang": 1.741, "bond_order": 0.54, "charge": -0.98, "hydrogen_bonds_accepted": 1, "angle_from_the_leaving_atom": 162}, {"atoms": "Si3–O9", "group": "O(O)", "length_ang": 1.695, "bond_order": 0.69, "charge": -0.55, "hydrogen_bonds_accepted": 0, "angle_from_the_leaving_atom": 65}], "other_changing_bonds": [{"atoms": "H7–O9", "length_ang": 1.763, "bond_order": 0.18}, {"atoms": "O8–O9", "length_ang": 1.675, "bond_order": 0.73}, {"atoms": "O8–H23", "length_ang": 1.442, "bond_order": 0.24}, {"atoms": "O13–H23", "length_ang": 1.057, "bond_order": 0.6}]}, {"point": "the products' complex", "molecules": "Si₄H₁₀O₃ + HF + 4 H₂O", "free_energy_at_25_C_kJ_per_mol": {"ωB97M-V": -434.4, "PBE0-D3(BJ)": -434.8, "r²SCAN-D4": -437.6, "LC-ωPBE-D3(BJ)": -438.1, "ωB97M-V in C-PCM": -431.0}, "energy_without_thermal_terms_by_ωB97M-V_kJ_per_mol": -496.3, "centre": "Si3", "centre's_charge": 1.53, "centre's_neighbours": [{"atoms": "Si3–H7", "group": "H(O), which leaves", "length_ang": 2.28, "bond_order": 0, "charge": 0.39}, {"atoms": "Si3–O2", "group": "O(Si)", "length_ang": 1.621, "bond_order": 0.75, "charge": -1.0, "hydrogen_bonds_accepted": 0}, {"atoms": "Si3–Si4", "group": "SiH₃", "length_ang": 2.34, "bond_order": 0.9, "charge": 0.31}, {"atoms": "Si3–O5", "group": "O(Si)", "length_ang": 1.652, "bond_order": 0.7, "charge": -1.0, "hydrogen_bonds_accepted": 1}, {"atoms": "Si3–O8", "group": "OH", "length_ang": 1.641, "bond_order": 0.75, "charge": -0.91, "hydrogen_bonds_accepted": 1}]}], "barrier": {"at_25_C_kJ_per_mol": {"ωB97M-V": 130.0, "PBE0-D3(BJ)": 111.7, "r²SCAN-D4": 77.2, "LC-ωPBE-D3(BJ)": 144.9, "ωB97M-V in C-PCM": 136.0}, "range_over_the_methods_kJ_per_mol": 67.7, "that_range_as_percent_of_ωB97M-V's_barrier": 52, "by_ωB97M-V_it_runs": "from the separate reactants to saddle 2", "its_parts_by_ωB97M-V_kJ_per_mol": {"energy_in_a_vacuum": 104.7, "the_continuum": -30.3, "zero_point_energy": -2.1, "thermal_enthalpy": -0.5, "minus_T_times_entropy": 58.1}, "the_same_rise_by_the_structures'_B3LYP-D4_kJ_per_mol": 111.3}, "rates": [{"celsius": 25, "barrier_by_ωB97M-V_kJ_per_mol": 130.0, "log10_of_the_rate_per_second_with_1_mol_per_L_of_etchant_with_its_parts_together": {"ωB97M-V": -10.0, "PBE0-D3(BJ)": -6.8, "r²SCAN-D4": -0.7, "LC-ωPBE-D3(BJ)": -12.6, "ωB97M-V in C-PCM": -11.0}}, {"celsius": 80, "barrier_by_ωB97M-V_kJ_per_mol": 140.8, "log10_of_the_rate_per_second_with_1_mol_per_L_of_etchant_with_its_parts_together": {"ωB97M-V": -8.0, "PBE0-D3(BJ)": -5.3, "r²SCAN-D4": -0.2, "LC-ωPBE-D3(BJ)": -10.2, "ωB97M-V in C-PCM": -8.9}}], "another_path": {"mechanism": "oxidation in one step", "points": ["the reactants' complex", {"point": "saddle 3", "what": "Between the two ends of its descents, Si3–O8 forms, H7–O8 forms, Si3–H7 breaks, O8–O9 breaks, H23 moves from O8 to O11, H25 moves from F10 to O9, H26 moves from O11 to O12 and H29 moves from O12 to F10.", "unstable_mode_per_cm": "914i", "that_mode_mostly_changes": ["H7–O8"], "free_energy_at_25_C_kJ_per_mol": {"ωB97M-V": 153.3, "PBE0-D3(BJ)": 126.9, "r²SCAN-D4": 87.8, "LC-ωPBE-D3(BJ)": 172.1, "ωB97M-V in C-PCM": 156.0}, "energy_without_thermal_terms_by_ωB97M-V_kJ_per_mol": 113.0, "centre": "Si3", "centre's_charge": 1.29, "centre's_neighbours": [{"atoms": "Si3–H7", "group": "H, which leaves", "length_ang": 1.568, "bond_order": 0.58, "charge": -0.07}, {"atoms": "Si3–O2", "group": "O(Si)", "length_ang": 1.624, "bond_order": 0.77, "charge": -1.0, "hydrogen_bonds_accepted": 0, "angle_from_the_leaving_atom": 106}, {"atoms": "Si3–Si4", "group": "SiH₃", "length_ang": 2.347, "bond_order": 0.91, "charge": 0.39, "angle_from_the_leaving_atom": 108}, {"atoms": "Si3–O5", "group": "O(Si)", "length_ang": 1.621, "bond_order": 0.77, "charge": -1.0, "hydrogen_bonds_accepted": 0, "angle_from_the_leaving_atom": 108}, {"atoms": "Si3–O8", "group": "OH(O)", "length_ang": 2.68, "bond_order": 0.11, "charge": -0.42, "hydrogen_bonds_accepted": 0, "angle_from_the_leaving_atom": 26}], "other_changing_bonds": [{"atoms": "H7–O8", "length_ang": 1.451, "bond_order": 0.27}, {"atoms": "O8–O9", "length_ang": 1.756, "bond_order": 0.63}, {"atoms": "O8–H23", "length_ang": 1.024, "bond_order": 0.66}, {"atoms": "O9–H25", "length_ang": 1.135, "bond_order": 0.5}, {"atoms": "F10–H25", "length_ang": 1.224, "bond_order": 0.34}]}, "the products' complex"], "barrier_at_25_C_kJ_per_mol": {"ωB97M-V": 153.3, "PBE0-D3(BJ)": 126.9, "r²SCAN-D4": 87.8, "LC-ωPBE-D3(BJ)": 172.1, "ωB97M-V in C-PCM": 156.0}}, "net_reaction": {"about": "That bond's reaction with the neutral reagent, between separate molecules in the continuum with no explicit water, each at 1 mol/L but for water, which is pure. The path's own products may differ from these, as by taking up water. Against eight measured equilibria, ωB97M-V's net reactions are 28 kJ/mol (109%) too favourable for the four in which HF replaces a borate's OH, and 6 (47%) off on average for the rest.", "smiles": "OO + [SiH3]O[SiH]([SiH3])O[SiH3] >> O + O[Si]([SiH3])(O[SiH3])O[SiH3]", "free_energy_at_25_C_kJ_per_mol": {"ωB97M-V": -449.2, "PBE0-D3(BJ)": -441.9, "r²SCAN-D4": -446.8, "LC-ωPBE-D3(BJ)": -449.0, "CCSD(T)": -460.5, "ωB97M-V in C-PCM": -446.5}, "energy_without_thermal_terms_by_ωB97M-V_kJ_per_mol": -468.3}, "starts_in_the_search": 7238, "series": ["Si–H, with SiH₃ or OSiH₃ on the centre, in which what changes is the number of OSiH₃ groups on the centre", "Si(OSiH₃)₂(SiH₃)–H with each etchant"], "structures_ang": {"the separate cluster": ["Si -0.130 -2.521 0.706", "O -0.187 -1.541 -0.617", "Si -0.222 -0.019 -1.230", "Si -2.047 1.151 -0.322", "O 1.175 0.759 -0.861", "Si 2.127 1.476 0.278", "H 1.213 -2.439 1.330", "H -1.158 -2.097 1.688", "H -0.397 -3.907 0.261", "H -0.267 -0.149 -2.703", "H -3.322 0.463 -0.657", "H -2.097 2.537 -0.858", "H -1.918 1.218 1.158", "H 3.106 2.340 -0.419", "H 1.288 2.294 1.187", "H 2.836 0.436 1.060"], "the reactants' complex": ["Si -3.583 0.404 -0.303", "O -2.044 1.021 -0.198", "Si -0.902 1.848 -1.059", "Si -0.167 3.656 0.237", "O 0.359 0.803 -1.323", "Si 0.587 -0.606 -2.193", "H -1.486 2.211 -2.373", "O 2.183 0.346 1.507", "O 2.482 1.264 0.439", "F 1.381 -3.661 0.233", "O -0.485 -0.338 1.877", "O 3.384 -1.866 0.655", "O -0.704 -2.855 1.101", "H -3.583 -0.910 0.378", "H -3.951 0.253 -1.730", "H -4.522 1.328 0.371", "H 1.046 4.275 -0.357", "H 0.127 3.197 1.617", "H -1.257 4.665 0.282", "H 1.992 -1.012 -1.990", "H -0.341 -1.644 -1.694", "H 0.318 -0.333 -3.624", "H -0.973 -3.366 1.881", "H 1.755 1.097 -0.204", "H 2.682 -2.526 0.464", "H -1.036 0.181 1.263", "H 0.441 -0.042 1.711", "H 2.647 -0.495 1.211", "H 3.788 -1.677 -0.207", "H -0.620 -1.901 1.409", "H 0.484 -3.316 0.618"], "saddle 1": ["Si 2.358 0.918 -2.739", "O 1.329 -0.006 -1.826", "Si 0.576 0.358 -0.243", "Si 1.957 -1.143 0.939", "O 1.079 1.940 -0.226", "Si 0.574 3.462 0.123", "H -0.783 0.058 -0.755", "O -0.538 0.655 1.373", "O 0.205 0.824 2.600", "F 0.361 -2.149 -2.474", "O -4.459 -0.580 1.189", "O -1.946 -1.289 1.673", "O -1.096 -3.041 -0.173", "H 3.572 1.277 -1.967", "H 2.747 0.092 -3.909", "H 1.697 2.155 -3.218", "H 1.306 -1.798 2.103", "H 2.439 -2.223 0.034", "H 3.167 -0.428 1.435", "H -0.690 3.767 -0.593", "H 0.350 3.625 1.582", "H 1.633 4.399 -0.317", "H -0.509 -3.709 0.213", "H -0.633 -2.736 -0.979", "H 0.013 1.752 2.828", "H 0.797 -1.266 -2.270", "H -4.594 -0.296 0.270", "H -1.271 -0.319 1.557", "H -2.897 -1.048 1.467", "H -5.093 -1.302 1.319", "H -1.650 -1.950 0.982"], "intermediate 1": ["Si 2.285 0.894 -2.717", "O 1.246 -0.003 -1.793", "Si 0.520 0.398 -0.167", "Si 1.965 -1.108 0.937", "O 1.077 1.969 -0.231", "Si 0.629 3.505 0.123", "H -0.833 0.097 -0.708", "O -0.513 0.679 1.379", "O 0.270 0.867 2.586", "F 0.240 -2.117 -2.385", "O -4.400 -0.663 1.080", "O -1.977 -1.360 1.670", "O -1.119 -3.058 -0.103", "H 3.515 1.235 -1.961", "H 2.653 0.057 -3.886", "H 1.651 2.143 -3.205", "H 1.376 -1.773 2.130", "H 2.417 -2.190 0.019", "H 3.199 -0.400 1.386", "H -0.615 3.870 -0.600", "H 0.393 3.665 1.582", "H 1.727 4.408 -0.292", "H -0.500 -3.698 0.283", "H -0.670 -2.722 -0.908", "H 0.178 1.824 2.745", "H 0.698 -1.224 -2.195", "H -4.445 -0.249 0.203", "H -1.385 -0.501 1.598", "H -2.932 -1.105 1.423", "H -5.010 -1.417 1.033", "H -1.641 -2.025 0.974"], "saddle 2": ["Si 1.720 0.887 2.740", "O 0.705 0.416 1.519", "Si -0.570 1.155 0.680", "Si -0.329 3.486 0.429", "O 0.014 0.666 -0.886", "Si 1.548 0.163 -1.292", "H -1.482 1.331 1.972", "O -2.492 -0.434 -0.792", "O -2.072 0.371 0.615", "F -1.223 1.655 -2.816", "O 0.277 -2.369 1.471", "O 0.156 -2.898 -2.745", "O -1.269 -2.602 -0.580", "H 2.582 1.999 2.272", "H 0.939 1.337 3.917", "H 2.548 -0.286 3.097", "H -1.644 4.082 0.058", "H 0.666 3.915 -0.593", "H 0.071 4.092 1.732", "H 1.818 -1.203 -0.796", "H 2.564 1.097 -0.751", "H 1.610 0.177 -2.772", "H -1.797 -1.691 -0.673", "H -0.771 1.232 -2.056", "H 1.087 -3.101 -2.557", "H 0.468 -1.408 1.542", "H -0.193 -2.595 2.289", "H -0.156 -3.640 -3.287", "H -3.427 -0.577 -0.565", "H -0.653 -2.530 0.233", "H -0.697 -2.728 -1.406"], "the products' complex": ["Si 1.556 -2.749 -1.152", "O 0.236 -1.772 -1.196", "Si -0.923 -0.760 -0.685", "Si -2.991 -1.419 -1.561", "O -0.517 0.755 -1.204", "Si -1.189 2.232 -1.566", "H -1.251 0.054 1.419", "O -0.923 -0.776 0.956", "O 2.369 1.140 1.664", "F 0.716 2.713 2.290", "O 1.321 -1.181 2.498", "O -1.672 1.501 2.040", "O 2.331 1.138 -1.027", "H 1.783 -3.234 0.230", "H 2.741 -1.986 -1.613", "H 1.318 -3.899 -2.055", "H -3.004 -1.276 -3.041", "H -4.084 -0.588 -0.993", "H -3.242 -2.841 -1.212", "H -2.663 2.136 -1.458", "H -0.666 3.237 -0.615", "H -0.799 2.590 -2.948", "H 0.507 -1.158 1.942", "H 1.471 1.999 2.000", "H 1.396 0.920 -1.213", "H -2.083 1.435 2.915", "H 2.053 0.243 1.966", "H -0.828 1.991 2.182", "H 1.787 -1.989 2.235", "H 2.403 1.101 0.669", "H 2.846 0.443 -1.465"], "saddle 3": ["Si 1.267 -1.165 -2.341", "O 0.266 -1.936 -1.270", "Si -0.555 -1.892 0.130", "Si -0.928 -4.051 0.971", "O -1.943 -1.067 -0.006", "Si -2.893 0.037 -0.793", "H 0.360 -1.123 1.145", "O 0.944 0.186 0.915", "O 1.739 1.748 0.828", "F 0.538 2.893 -0.846", "O -1.022 1.252 2.260", "O -1.533 3.392 0.685", "O 4.133 0.858 0.010", "H 0.795 0.219 -2.566", "H 1.232 -1.932 -3.605", "H 2.645 -1.151 -1.798", "H -1.747 -4.812 -0.007", "H 0.382 -4.721 1.169", "H -1.646 -3.946 2.264", "H -3.679 0.772 0.221", "H -3.801 -0.692 -1.710", "H -2.040 0.969 -1.563", "H 0.191 0.594 1.477", "H 2.619 1.425 0.478", "H 1.181 2.274 -0.009", "H -1.279 2.053 1.729", "H -0.739 1.596 3.121", "H -2.357 3.362 0.177", "H -0.805 3.248 0.023", "H 4.630 1.514 -0.504", "H 4.047 0.095 -0.585"]}, "run_times": ["search by a learned potential (OrbMol-v2) plus a model of solvation (31 atoms): 993 s on 32 vCPUs (AMD EPYC).", "convergence of saddles, with the descents to their ends, by B3LYP-D4 in C-PCM water, in PySCF, 3 runs (31 atoms): 692 to 1,579 s each on 16 vCPUs (AMD EPYC, Intel Xeon).", "relaxation of the lowest candidates by B3LYP-D4 in C-PCM water, in PySCF, 3 runs (31 atoms): 684 to 857 s each on 16 vCPUs (AMD EPYC, Intel Xeon).", "vibrations by B3LYP-D4 in C-PCM water, in PySCF, 6 runs (31 atoms): 746 to 935 s each on 32 vCPUs (AMD EPYC, Intel Xeon).", "search by a learned potential (OrbMol-v2) plus a model of solvation, 3 runs (15 to 17 atoms): 148 to 381 s each on 16 vCPUs (AMD EPYC).", "relaxation of the lowest candidates by B3LYP-D4 in C-PCM water, in PySCF, 4 runs (3 to 16 atoms): 17 to 212 s each on 4 vCPUs (AMD EPYC).", "vibrations by B3LYP-D4 in C-PCM water, in PySCF, 2 runs (16 to 17 atoms): 169 to 204 s each on 16 vCPUs (AMD EPYC).", "vibrations by B3LYP-D4 in C-PCM water, in PySCF, 3 runs (3 to 15 atoms): 7 to 336 s each on 4 vCPUs (AMD EPYC).", "search by a learned potential (OrbMol-v2) plus a model of solvation, 2 runs (3 to 4 atoms): 10 to 60 s each on 4 vCPUs (AMD EPYC).", "relaxation of the lowest candidates by B3LYP-D4 in C-PCM water, in PySCF (17 atoms): 199 s on 8 vCPUs (AMD EPYC).", "def2-TZVPD single points in PySCF, in four functionals in SMD water, and in ωB97M-V also in C-PCM and a vacuum, 6 runs (31 atoms): 775 to 857 s each on 8 vCPUs (AMD EPYC, Intel Xeon).", "def2-TZVPD single points in PySCF, in four functionals in SMD water, and in ωB97M-V also in C-PCM and a vacuum, 5 runs (3 to 17 atoms): 18 to 329 s each on 4 vCPUs (AMD EPYC)."]}